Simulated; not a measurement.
{"formula": "LaCoIn", "space_group": "Pnma", "property": "magnetic ordering temperature, exchange couplings and magnons", "method": {"name": "r²SCAN linear response, with a classical Monte Carlo", "program": "The DFT code and UppASD 6.0.2"}, "notes": ["These values belong to the calculated collinear order, which may well not be the real one, and another order would have others.", "The spins are turned slightly, with all the electrons free to relax, and the energy is mapped on E = −Σ J e·e over pairs of unit vectors, so a positive J favours parallel spins.", "The Curie–Weiss temperature is much rougher than an ordering temperature, and can have the wrong sign where couplings compete.", "A coupling's neighbours are the number of such pairs that an atom of its first site has, on average.", "The remaining notes are on the crystal's structure and ground state.", "r²SCAN puts the magnetic metals Cr, Fe and Co too low in energy beside many of their compounds, so one that has been made can seem unstable, most of all where that element is among its competing phases.", "r²SCAN can give a metal moments that are too large, or that the real one lacks, and can choose the wrong order."], "caution": "Some of these results are doubtful; see the notes after them.", "structure": {"cell": {"a": 7.435, "b": 4.368, "c": 8.541}, "sites": [["La", "4c", 0.0364, 0.25, 0.1735], ["Co", "4c", 0.2664, 0.25, 0.8782], ["In", "4c", 0.1388, 0.25, 0.5599]], "relaxed_in": "r²SCAN", "starting_structure": "a guess, made by putting other elements into a known structure and scaling its cell"}, "values": {"neel_temperature_K": 190, "mean_field_temperature_K": 286, "curie_weiss_temperature_K": 33, "model_keeps_the_order": true, "magnon_bandwidth_meV": 214, "fastest_magnon_speed_km_per_s": 48, "mean_spins_with_what_they_induce_μB": {"Co": 1.0}, "chief_couplings": [{"pair": "Co–Co", "distance_Å": 4.31, "neighbours": 2, "spins": "opposed", "J_meV": -2.0}, {"pair": "Co–Co", "distance_Å": 4.37, "neighbours": 2, "spins": "parallel", "J_meV": 12.3}, {"pair": "Co–Co", "distance_Å": 4.6, "neighbours": 2, "spins": "opposed", "J_meV": -12.6}, {"pair": "Co–Co", "distance_Å": 4.8, "neighbours": 4, "spins": "parallel", "J_meV": 5.0}, {"pair": "Co–Co", "distance_Å": 7.36, "neighbours": 2, "spins": "opposed", "J_meV": -2.2}, {"pair": "Co–Co", "distance_Å": 8.54, "neighbours": 2, "spins": "parallel", "J_meV": -2.4}]}, "ground_state": {"method": "r²SCAN", "program": "dft", "energy_above_hull_meV_per_atom": 207, "magnetic_order": "antiferromagnetic"}, "notes_on_the_results": {"notes": ["In this calculation it is a metal.", "All of one atom's couplings add up to: Co +73.8 meV. In such a sum each counts as positive where it favours this order. The model fades them out between 12 and 24 Å, and each sum is of the faded ones, though the chief couplings are given whole. In the model, parallel spins lie 33 meV per spin above this order, with the structure held.", "This order isn't quite stable in the model, but cooling it in UppASD finds nothing that is lower by a thousandth of its energy.", "In one direction its order has next to no stiffness, since its layers or chains are hardly coupled or since couplings cancel, and a lone layer or chain of such spins never quite orders. So the Monte Carlo's figure is only an estimate: the temperature at which the order spreads across the finite sample that was simulated, or across one of its layers. Whether and where the real crystal orders would depend on its anisotropy and on quantum fluctuations, which are left out.", "The magnons are from linear spin-wave theory without anisotropy. The long waves' speed in the slowest direction couldn't be settled. The higher magnons would be broadened by the electrons' spin flips. The model holds these small moments at a fixed size, so its magnons may be far off.", "The response is on a k-mesh of 396 points, with a smearing of 0.1 eV.", "Moments this small change their size as they turn, which the model leaves out, so the temperatures may be wrong by a factor of two or more.", "A metal's distant couplings converge slowly. In our test on 142 metals of up to 16 atoms, by the force theorem, a k-mesh 1.5 times as fine, with the couplings faded out by 36 Å, changed the mean-field temperature by a median 1%. It changed those stiffnesses and magnon speeds that we would give as values by a median 3%, and one in ten by over 14%, and it reversed the order's stability against small turns in 9 of the metals.", "The remaining notes are on the crystal's structure and ground state.", "Another structure of this formula, one from Alexandria in space group C2/m, lies 96 meV per atom below the crystal."]}, "run_times": {"this_property": ["r²SCAN single point (12 atoms, 48 k-points, spin-polarised, light settings): 15 s on 4 vCPUs (AMD EPYC).", "r²SCAN single point with exchange couplings (12 atoms, 396 k-points, spin-polarised): 14 min on 60 vCPUs (Intel Xeon).", "UppASD, classical Heisenberg Monte Carlo temperature scan with the model's ground state and spin waves (4 spins and 1,672 couplings per cell, supercells of some thousands of spins): 11 min on 2 vCPUs (AMD EPYC).", "Together these used 14 vCPU-hours."]}}